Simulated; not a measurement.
{"film": "amorphous In–Nb oxide (In:Nb = 5:1)", "defect": "an oxygen vacancy", "series": "Oxygen vacancies in amorphous In–Nb oxide (In:Nb = 5:1), from site to site", "method": "Plane-wave PAW DFT in our DFT code, at the one k-point (¼, ¼, ¼) and at the film's own fixed lattice. r²SCAN found the structures, with the middle of a smooth cutoff at 330 eV in the searches and then at 540 eV. HSE06, DD-PBE0 and HISS are single points at those structures, at 510 eV. DD-PBE0 has 1/ε∞ = 0.242 of exact exchange, by the film's calculated ε∞, and HISS is a double range-separated hybrid. An even number of electrons was relaxed without spin, and then tested for a lower magnetic state in r²SCAN, but in the hybrids' single points only at saddles with a narrow gap, and where Nb has about a fifth or more of r²SCAN's highest filled level. \"HSE06, relaxed\" is no single point, but has each structure converged again in HSE06. At each charge DFT relaxed starting structures about the site, and for a full shell that stayed there a learned potential proposed more. The lowest form at the site was taken, which needn't be the lowest in the cell. Where hops were searched, it then settled, step by step, into any lower minimum that it reaches with its electrons kept, either over less than 0.2 eV or, if that minimum is no hop away, by a way no higher than its lowest hop. Values are for the settled form unless they say otherwise. No search was made for single electrons on one or two Nb ions, which r²SCAN may not hold. A vacancy lies at that O site of the perfect film which is left over when all O are matched to those by the least movement, so it can move while trapped electrons stay on some of the same metals. An ionised one often settles at another site, and its main level then includes that move. Annealing, which wasn't done, would let an ionised one find lower sites and the glass close up further about it, and so raise its levels. Where no other start held two electrons, some moved metals or an O by 1 to 3 Å to make room for them, and how fast such a form arises is unknown. A formation energy has the Fermi level at the conduction edge, counts O from ½O₂ and H from ½H₂ at rest, and has Kumagai and Oba's correction for a charge's images. A level (q/q′) is the Fermi level at which those charges tie. Levels are counted from the same method's conduction edge in the perfect cell, with its atoms at rest, so a negative one is in the gap and a positive one in the band. That edge is at Γ, from a 2×2×2 mesh. Electrons that spread over more than a quarter of the atoms are the band's, and give no value. Atoms' shares and charges, lengths and harmonic wavenumbers are r²SCAN's. A free energy adds the ideal gas and three modes for each atom that comes or goes, and no other change in the film's vibrations or edges. To see whether the glass itself had relaxed, each full shell's form was undone, with any missing O put back in the best of up to 25 holes. A form one hop away wasn't, and may include such a gain. It's the end of one of the lowest few hops, and others may end lower. A metal counts as bonded to O and to H within 2.65 and 2.45 Å for In and 2.65 and 2.35 Å for Nb. A bond to O is broken or made if it passes that by 0.15 Å on both sides. Coordinates are in Å from the O, the vacant site, the H or the middle of two H.", "film's_making": "The film is modelled by 6 cubic and periodic cells of 160 atoms, with no surface and no hydrogen of their own. They're fully oxidised (In at +3, Nb at +5), so no cation dopes them, and they have no carriers. A learned potential cooled each from a melt, at 30 K/ps from 1,900 to 700 K, at no pressure. Its cations began mixed at random, and cells so small can't show whether they would separate. r²SCAN relaxed the cells to zero pressure, though a cube keeps a shear stress, mostly of 1 to 2 GPa, and aged them: it put a vacancy (neutral, and +2) or a proton at each O, or a hydride beside each metal atom, relaxed, undid that and relaxed again, and kept forms that were over 0.04 eV lower with no O–O or metal–metal bond. A wider search can still find lower ones. A sputtered or ALD film isn't made so, and its structure may differ.", "known_errors": "A random sample of defects was repeated, across some tens of amorphous oxides of In or Sn with various other cations. At the same structures, 34 r²SCAN levels differed in VASP by 0.03 eV, and 70 formation energies by 0.05 (root mean squares; 2 and 4% of the gap). From each method's conduction edge, 136 levels lay on average 0.53 eV higher in r²SCAN than in the RPA with G₀W₀'s edge, and 0.38 higher in HSE06 (20 and 14% of G₀W₀'s gap). DD-PBE0's and HISS's differed from the RPA's by 2 and 4% of it (root mean squares), though their gaps are 19 and 23% wider. None of those was a one-electron level, or that of a hydroxyl's own search. The following tests are of the same methods in amorphous In–Ga–Zn oxides, and not in this film. At 34 sites r²SCAN's search was repeated with twice the effort and another seed. Of their 60 forms, 49 kept their energy within 0.05 eV. Seven came out lower, by up to 0.4 eV (about 30% of r²SCAN's gap), and four higher, by up to 0.75. Forms in five compositions were relaxed again in cells eight times as large, in r²SCAN at the lower cutoff and with no new search. Some bare vacancies then gave their electrons to the band, and fell by 0.4 to 1.5 eV (30% of r²SCAN's gap or more), so the small cell can hold forms that a film wouldn't. They were all three neutral ones whose filled level lay within 0.3 eV of the conduction edge, three of 13 from there to 0.7, and seven of nine at +1 within 0.6, but none of 13 deeper forms. With electrons kept at the defect, 39 levels moved by 0.05 eV (root mean square; 4% of that gap), and 81 formation energies by 0.06, but 20 others, in which more than five atoms move over 0.5 Å, by 0.18 (15%). Where the ionised vacancy barely stays at its site, how far it settles depends on the search. ", "lab_check": "Nothing that this method gives for defects in this film has been checked against measurements. Against six measured amorphous oxides with Sn or Mg, HSE06's gaps were on average 31% too narrow, and HISS's and DD-PBE0's 12 and 15% off (root mean squares). What follows is of the same method in oxides of In, Ga and Zn alone. We found no measured thermodynamic level or formation energy of this defect in an amorphous film, so those and their trends with composition are unchecked. In crystalline ZnO, each method makes the vacancy deep, with no stable +1 charge, as is observed. Its filled level's depth there was 32% (1.0 eV) less than its absorption peak's energy in HSE06, which misses our bar of 0.8 eV, and 9 to 11% less in DD-PBE0 and HISS. With no bar set, 53 neutral vacancies' filled levels in amorphous InGaZnO₄ were compared with the mean optical depths of states in two sorts of transistor, which were put down to vacancies only by comparison with DFT. On average HSE06's were 17 and 31% too shallow, DD-PBE0's 36 and 13% too deep, and HISS's within 15%. HSE06's gap of amorphous InGaZnO₄ is 21% under measured ones, and DD-PBE0's and HISS's are 8 to 9% over.", "cell": {"atoms": "In50 Nb10 O100", "side_Å": 12.85, "film's_density_g/cm³": 6.45}, "site": "cell 4, site 93 (InNb), an O that was chosen at random, apart from its cell's others", "that_O_in_the_perfect_film": {"its_metals_(and_how_many_O_each_has)": "Nb at 1.79 Å (6 O), In at 2.17 Å (6 O)", "Bader_charge_e": -1.1, "electron's_potential_energy_over_the_mean_at_O_eV": -0.13, "atoms_within_3.5_Å_xyz": "O 0.00 0.00 0.00; Nb -0.02 1.45 1.05; In -1.04 -0.30 -1.89; O -1.67 0.85 1.97; O 1.30 2.43 -0.22; O 0.69 -1.41 -2.40; O 1.23 1.13 2.42; O 1.34 -2.62 -0.28; O -0.84 1.82 -2.26; O -2.90 0.31 -1.01; O -1.86 -2.18 1.35; O -1.25 2.95 0.30; In 2.63 -1.31 -1.70; O 0.39 -2.04 2.73"}, "cell's_gap_eV": {"r²SCAN": 1.63, "HSE06": 2.6, "DD-PBE0": 3.23, "HISS": 3.49, "HSE06, relaxed": 2.67}, "calculated_static_permittivity_in_the_correction": 19.2, "charges": [{"charge": "+2", "starting_structures": "26, of which 2 went to another place or bonding", "film's_change": {"furthest_move": "Nb by 0.68 Å", "move_over_0.5_Å": "1 Nb", "bonds_broken": "1 In–O", "bonds_made": "1 In–O"}, "atoms_within_3.5_Å_xyz": "O 1.16 2.03 -0.12; In -1.19 -0.34 -2.06; Nb 0.03 1.96 1.48; O -1.45 0.87 1.90; O 0.63 -1.31 -2.32; O 1.35 -2.59 -0.29; O -0.88 1.77 -2.23; O -1.83 -2.06 1.21; O 1.28 1.12 2.57; O -2.90 0.27 -1.02; O -1.27 3.07 0.29; O 0.39 -2.03 2.67; In 2.63 -1.31 -1.72", "formation_energy_eV": {"r²SCAN": 3.0, "HSE06": 3.06, "DD-PBE0": 3.66, "HISS": 4.02, "HSE06, relaxed": 3.1}, "of_which_the_images'_correction_in_r²SCAN_eV": 0.21, "a_lower_form_one_hop_away": {"hop": "the vacancy moves", "barrier_in_r²SCAN_eV": 1.03, "formation_energy_eV": {"r²SCAN": 1.8, "HSE06": 1.74, "DD-PBE0": 2.35, "HISS": 2.55, "HSE06, relaxed": 1.8}}}, {"charge": "+1", "starting_structures": "6, of which 6 gave electrons to the conduction band", "no_form": "r²SCAN found none here, and the hybrids weren't tried."}, {"charge": "0", "starting_structures": "22, of which 10 gave electrons to the conduction band", "trapped_electrons": {"of_the_highest_filled_level": "In with 2 O has 37% (and gains 0.97 e)"}, "has_settled_at_another_O_site": {"its_metals_(and_how_many_O_each_has)": "In at 2.07 Å (5 O), Nb at 2.08 Å (6 O), In at 2.13 Å (6 O)", "Bader_charge_e": -1.27, "electron's_potential_energy_over_the_mean_at_O_eV": 0.15}, "from_the_chosen_site_Å": 2.76, "film's_change": {"furthest_move": "O by 2.07 Å", "move_over_0.5_Å": "7 O, 4 In and 1 Nb", "bonds_broken": "14 In–O", "bonds_made": "6 In–O"}, "atoms_within_3.5_Å_xyz": "In 0.94 -0.42 -1.20; O -1.10 -1.77 0.25; Nb -1.61 -0.78 1.69; O -1.62 -0.40 -2.09; O 1.79 0.61 1.94; O -1.05 1.18 2.34; O -2.71 0.54 0.59; In -1.46 1.68 -1.78; O -0.24 -1.34 2.89; In 1.74 -1.53 2.21; O -1.41 2.95 0.03; O 2.22 -2.21 -1.01; O 0.56 2.34 -2.50", "trapped_electrons'_Kohn–Sham_level_eV": {"r²SCAN": -0.84, "HSE06": -1.33, "DD-PBE0": -1.94, "HISS": -1.73}, "formation_energy_eV": {"r²SCAN": 3.39, "HSE06": 2.93, "DD-PBE0": 2.95, "HISS": 3.28}, "formation_energy_at_the_chosen_site,_before_it_settles_eV": {"r²SCAN": 3.55, "HSE06": 3.3, "DD-PBE0": 3.32, "HISS": 3.82, "HSE06, relaxed": 3.29}}], "level_(+2/0)_from_the_conduction_edge_eV": {"r²SCAN": 0.19, "HSE06": -0.07, "DD-PBE0": -0.36, "HISS": -0.37}, "that_level_with_the_lower_forms_one_hop_away_eV": {"r²SCAN": 0.8, "HSE06": 0.59, "DD-PBE0": 0.3, "HISS": 0.37}, "stable_charge_at_the_conduction_edge,_before_any_hop": {"r²SCAN": "+2", "HSE06": "0", "DD-PBE0": "0", "HISS": "0"}, "those_methods_agree_on_it": false, "levels_with_every_charge_at_the_chosen_site_eV": {"(+2/0)": {"r²SCAN": 0.28, "HSE06": 0.12, "DD-PBE0": -0.17, "HISS": -0.1, "HSE06, relaxed": 0.09}}, "notes": ["At charge 0, relaxing in HSE06 led to another structure, with a move of 0.8 Å, so that has no value.", "At charge 0, the film doesn't go back once the defect is undone, but in r²SCAN stays 0.22 eV over where it began.", "In HSE06, DD-PBE0 and HISS, the other charge is the stable one after that hop."], "note_on_the_runs": "A run of rough relaxations has up to four, with the time of all and the steps of the longest.", "run_times": ["rough r²SCAN relaxations of a search, in our DFT code, 30 runs (159 to 160 atoms): 70 to 1,429 s each on 4 vCPUs (AMD EPYC, Intel Xeon).", "relaxations with a learned potential, and not DFT, 2 runs (159 atoms): 7 to 8 s each on one shared H100.", "r²SCAN relaxation and single point, in our DFT code, 6 runs (159 to 160 atoms): 210 to 877 s each on 8 vCPUs (AMD EPYC, Intel Xeon).", "single points in HSE06, DD-PBE0, HISS, with the search for lower states, in our DFT code, 3 runs (159 atoms): 41 to 50 s each on one H100.", "HSE06 relaxation and single point, in our DFT code, 3 runs (159 atoms): 26 to 27 s each on one H100.", "the molecule O₂ in each method, in our DFT code (2 atoms): 290 s on 8 vCPUs (AMD EPYC).", "r²SCAN force constants by finite differences, in our DFT code (160 atoms): 845 s on 8 vCPUs (Intel Xeon).", "single points in HSE06, DD-PBE0, HISS, with the search for lower states, in our DFT code (160 atoms): 980 s on 16 vCPUs (AMD EPYC).", "HSE06 relaxation and single point, in our DFT code (160 atoms): 419 s on 16 vCPUs (AMD EPYC).", "single points in r²SCAN, HSE06, DD-PBE0, HISS, with the search for lower states, in our DFT code (160 atoms): 2,338 s on 32 vCPUs (AMD EPYC).", "single points in HSE06, with the search for lower states, in our DFT code (160 atoms): 38 s on one H100."]}